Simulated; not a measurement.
{"formula": "SrCaGe2N4", "space_group": "I-4", "property": "dielectric response", "method": {"name": "r²SCAN perturbation theory, at 0 K", "program": "dft", "known_error": "In our tests against measurements, in r²SCAN, electronic permittivities of main-group and closed-shell compounds were typically 4% too high (65 crystals), and static ones under 20 were 4% off (85, mostly measured at room temperature)."}, "notes": ["The indices and the reflectance, at normal incidence, hold well below the gap and above the vibrations, and the polarisability is by Clausius and Mossotti's relation. A single permittivity is a mean over directions, and the single index and the reflectance follow from the mean electronic permittivity. The principal indices are listed lowest first, and the birefringence is their spread.", "Tensors have x along a and y in the plane of a and b, and a Born tensor is that of the atom at its site's listed position, with a row for each direction of the field. An element's sites are numbered in the structure's order.", "The listed frequencies are harmonic, at Γ and transverse, with each degenerate set given once. Stability away from Γ wasn't calculated.", "The static permittivity is for a cell that keeps its shape, so it leaves out any part from a piezoelectric strain.", "The remaining notes are on the crystal's structure and ground state.", "The gap in r²SCAN is typically 20 to 30% too narrow, by our tests."], "caution": "Some of these results are doubtful; see the notes after them.", "structure": {"cell": {"a": 5.532, "c": 7.189}, "sites": [["Sr", "2a", 0, 0, 0], ["Ca", "2c", 0, 0.5, 0.25], ["Ge", "2b", 0, 0, 0.5], ["Ge", "2d", 0, 0.5, 0.75], ["N", "8g", 0.1602, 0.2419, 0.6326]], "relaxed_in": "r²SCAN", "starting_structure": "a calculated one from the Open Quantum Materials Database"}, "values": {"static_permittivity": 14.6, "electronic_permittivity": 5.25, "ionic_permittivity": 9.38, "refractive_index": 2.29, "principal_refractive_indices": [2.23, 2.322, 2.322], "birefringence": 0.091, "reflectance_below_the_gap": 0.154, "electronic_polarisability_Å3_per_formula_unit": 15.4, "static_permittivity_tensor": [[12.6, 0, 0], [0, 12.6, 0], [0, 0, 18.8]], "electronic_permittivity_tensor": [[5.39, 0, 0], [0, 5.39, 0], [0, 0, 4.97]], "born_charges_e": [{"site": "Sr", "mean": 2.34, "tensor": [[2.41, 0, 0], [0, 2.41, 0], [0, 0, 2.21]]}, {"site": "Ca", "mean": 2.48, "tensor": [[2.58, 0.05, 0], [-0.05, 2.58, 0], [0, 0, 2.27]]}, {"site": "Ge1", "mean": 3.13, "tensor": [[3.26, -0.57, 0], [0.57, 3.26, 0], [0, 0, 2.85]]}, {"site": "Ge2", "mean": 3.13, "tensor": [[3.4, 0.49, 0], [-0.49, 3.4, 0], [0, 0, 2.58]]}, {"site": "N", "mean": -2.77, "tensor": [[-2.64, 0.03, 0], [0.02, -3.18, -0.35], [0.03, -0.64, -2.48]]}], "infrared_active_frequencies_cm-1": [137, 158, 185, 227, 266, 301, 303, 354, 537, 595, 697, 742], "permittivity_that_each_adds": [2.84, 0.25, 0.91, 0.87, 0.16, 0.49, 0.03, 1.23, 2.01, 0.02, 0.24, 0.34], "other_optical_frequencies_cm-1": [324, 513, 781], "highest_polar_longitudinal_frequency_cm-1": 809}, "ground_state": {"method": "r²SCAN", "program": "dft", "energy_above_hull_meV_per_atom": 27, "magnetic_order": "none"}, "notes_on_the_results": {"notes": ["The k-mesh may be coarse for the vibrations. It wasn't refined further, since a small error in their forces would change the static permittivity by under 4%.", "Of the 9.38 that the ions add to the mean permittivity, 2.84 comes from the vibration at 137 cm⁻¹ (kinetic energy 37% Sr, 24% Ge, 24% Ca and 15% N), 2.01 from that at 537 cm⁻¹ (77% N and 22% Ge) and 1.23 from that at 354 cm⁻¹ (72% N and 27% Ge). The polar vibrations' mean frequency, weighted by what each adds and taken over inverse squares, is 201 cm⁻¹.", "The lowest optical vibration's kinetic energy is 37% Sr, 24% Ge, 24% Ca and 15% N, and the highest one's 100% N."]}, "run_times": {"this_property": ["r²SCAN DFPT Γ-point phonons, permittivity and Born charges with their ground state (8 atoms, 96 k-points, further k-points of its own for the field's response): 10 s on 16 vCPUs (AMD EPYC)."]}}